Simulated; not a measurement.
{"formula": "Ba2Ni2Ge2N", "space_group": "C2/m", "property": "orbital make-up of the electronic states", "method": {"name": "r²SCAN, with Löwdin's projections of the states", "program": "our DFT code", "known_error": "In our tests on 61 crystals, our DFT code and VASP agreed within 0.05 eV on a centre and 1 point on a share nine times in ten, but another choice of orbitals often changes a share by 10 to 60% of itself, and typically moves a centre by 0.1 eV, or by 0.3 for an early metal's d and 0.7 for a metal's p."}, "notes": ["Our DFT code projects the states on free atoms' orbitals, made orthogonal by Löwdin's method, and our own script averages over energy, so counts and shares are approximate.", "A shell's centre is the mean energy of the middle 80% of its filled states, over all its element's atoms, and its marks are the means around their 10% and 90% points. Its count includes its share of the bonds, so a formally empty shell has one too.", "What a shell has below the lowest energy that is counted, as in the 2s bands of N, O and F, is left out, so its count can be short.", "Energies are from the Fermi level, and states are counted down to −12 eV, or −17 for Ba 5p and Ge 4s. A shell may have gaps between its marks, so its centre is a mean and needn't be a level. Weight in a distant band can pull a mark far out, and the centre too.", "Densities of states are of both spins, and are converged to about 5%, except beside narrow peaks and in dips. Those at the Fermi level are averaged over about 0.1 eV, so beside a steep edge they take in its tail.", "The rest of the states lies in shells that aren't named, such as most elements' outer s, or in no orbital, as between the atoms. Most metals' empty p shells aren't projected on, so their neighbours' counts and shares take in part of that weight.", "The empty d shell of Ba is projected on for the shares, and not for the counts.", "The d shell of Ba is wide enough to take in part of the neighbours' states, so its weight at the Fermi level can be too high.", "These states are calculated without spin–orbit coupling, which would split Ba 5p."], "structure": {"cell": {"a": 12.393, "b": 4.078, "c": 7.48, "beta": 126.9}, "sites": [["Ba", "4i", 0.4443, 0, 0.2005], ["Ni", "4i", 0.1656, 0, 0.2448], ["Ge", "4i", 0.2124, 0, 0.6044], ["N", "2a", 0, 0, 0]], "relaxed_in": "r²SCAN", "starting_structure": "a calculated one from the Alexandria database"}, "values": {"filled_shells": {"Ba 5p": {"electrons_per_atom": 6.0, "centre_eV": -13.59, "lower_mark_eV": -14.1, "upper_mark_eV": -12.9}, "Ni 3d": {"electrons_per_atom": 8.7, "centre_eV": -2.42, "lower_mark_eV": -4.4, "upper_mark_eV": -1.0}, "Ge 4s": {"electrons_per_atom": 1.6, "centre_eV": -8.56, "lower_mark_eV": -10.2, "upper_mark_eV": -4.9}, "Ge 4p": {"electrons_per_atom": 3.2, "centre_eV": -2.55, "lower_mark_eV": -4.7, "upper_mark_eV": -0.6}, "N 2p": {"electrons_per_atom": 4.4, "centre_eV": -4.16, "lower_mark_eV": -6.0, "upper_mark_eV": -0.9}}, "states_at_the_fermi_level_per_eV_per_atom": 0.4, "mean_states_per_eV_per_atom_in_ranges_from_the_fermi_level": {"−1.5 to 0 eV": 0.62, "−0.3 to 0 eV": 0.41, "0 to 0.3 eV": 0.5, "0 to 1.5 eV": 0.46}, "shares_at_the_fermi_level_percent": {"Ni 3d": 32, "Ge 4p": 27, "Ba 5d": 22, "N 2p": 10, "Ge 4s": 1, "the rest": 7}, "states_at_the_fermi_level_per_eV_per_atom_of_its_element": {"Ba 5d": 0.31, "Ni 3d": 0.45, "Ge 4s": 0.02, "Ge 4p": 0.38, "N 2p": 0.29}}, "ground_state": {"method": "r²SCAN", "program": "our DFT code", "energy_above_hull_meV_per_atom": 30, "magnetic_order": "none"}, "notes_on_the_results": {"notes": ["Within 1.5 eV of the Fermi level the density of states, per eV and atom and averaged over about 0.1 eV, is highest (0.94) at the lower end of that range. Within 1.5 eV of the Fermi level it is lowest (0.37) at −0.10 eV."]}, "run_times": {"this_property": ["Our DFT code, r²SCAN single point with density of states, 2 runs (7 atoms, 10×10×10 k-mesh, 18×18×18 k-mesh for the density of states): 76 to 85 s each on 16 vCPUs (AMD EPYC).", "Of these, the runs added for the analysis of the shells (methods run: r²SCAN) used 20 vCPU-minutes.", "Of these, the runs added for the analysis of the Fermi level (methods run: r²SCAN) used 23 vCPU-minutes.", "A calculation may also rest on runs that weren't added for it."]}}